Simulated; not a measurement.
{"property": "adsorption energy", "adsorbate": "HfI4", "adsorbate_name": "hafnium tetraiodide", "adsorbate_formula": "HfI4", "surface": "bare CoSi₂(111), ending in a Si–Co–Si trilayer", "series": ["Adsorption of compounds of Hf on bare CoSi₂(111), ending in a Si–Co–Si trilayer, changing the ligands", "Adsorption of the compounds MI4 on bare CoSi₂(111), ending in a Si–Co–Si trilayer, changing the central atom M", "Adsorption of HfI4 on bare silicides and aluminides, changing the compound"], "definition": "The energy of the slab with one adsorbate, less those of the relaxed clean slab and the free adsorbate, so that a negative one means binding. It has no zero-point, thermal or spin–orbit term.", "method": "Plane-wave PAW DFT, with a dipole correction and Gaussian smearing of 0.2 eV, extrapolated to none. r²SCAN+rVV10 relaxed the slabs at a cutoff of 570 eV with a shifted 3×3 mesh. rev-vdW-DF2 and vdW-DF2 each relaxed the lowest structure and its references again, with no search of its own (so a looser form may be lower in it) and with the slab scaled to its own lattice, at 510 eV (570 for vdW-DF2). The free adsorbate is in a box, at Γ with 0.01 eV of smearing. The DFT code's cutoffs are the middle of a smooth edge, and its single points have its search for lower electronic states. The slab's runs have no spin.", "slab": "The slab was cut from the bulk crystal, with 3 Si–Co–Si trilayers. The lowest is held at the bulk's places. Its cell has 54 Si and 27 Co, and one adsorbate on one side, which is 0.91 per nm².", "search": "The learned potential PET-MAD with D3 and another learned potential proposed poses from 208 starts and 48 further moves. DFT took a few steps in 12 trials, and went on to relax 7. The search was for the whole molecule, and didn't look for its reactions, whose products may lie much lower. Starts were put in contact, so a barrier may lie between the gas and a structure here.", "known_errors": "This sort of face wasn't checked against measurements. On others r²SCAN+rVV10 mostly bound small adsorbates too strongly, with mean errors of 23% for atoms, radicals and CO on bare metals, 31% for other molecules there and 41% on bare conducting compounds. Against the RPA on its own structures, on Cu, Ru, Mo and TiN, r²SCAN+rVV10 bound molecules more strongly by 0.42 eV on average (44%, in 38 cases), and atoms and radicals by 0.45 eV (12%, in 17). rev-vdW-DF2 did so by 21% and 13%. In 70 random cases, two searches that were at least as thorough as this one differed by over 0.05 eV in five (by up to 1.2 eV, or about 50%), and in a sixth only one of them found a minimum with the molecule whole. So a lower structure is missed in a few per cent or more. In 25 cases, 1.3 to 2 times the area moved the energy by 0.02 eV on average (1%), and 0.19 at most. On ten metallic faces two more held layers moved CO's and O's energies by 0.06 eV on average (2%), and by 0.13 at most.", "adsorption_energy_eV": {"r²SCAN+rVV10": -2.42, "rev-vdW-DF2": -2.03, "vdW-DF2": null}, "why_null": {"vdW-DF2": "It didn't keep this form in that functional. It is split into HfI3 (bonded to the surface's Co and Si) and I (bonded to the surface's Co and Si). Within the adsorbate 1 Hf–I bond opened."}, "agreement": "The 2 functionals agree on the sign. They span 0.39 eV, or 16% of r²SCAN+rVV10's value.", "lower_product_from_another_start": {"about": "So in r²SCAN+rVV10 the whole adsorbate is at best metastable. The barrier to this wasn't calculated and may be high, and other products may lie lower.", "binding": "It is split into HfI3 (bonded to the surface's Co and Si) and I (bonded to the surface's Co and Si). Within the adsorbate 1 Hf–I bond opened.", "energy_from_the_same_zero_eV": {"r²SCAN+rVV10": -2.88, "rev-vdW-DF2": -2.43, "vdW-DF2": -0.74}}, "log10_of_the_desorption_rate_per_s": {"about": "Only an estimate, which takes the binding energy for the barrier. Its prefactor of 1e16 per second is assumed, and could be off by two or three powers of ten. Each 0.1 eV of error in the energy is about another, and r²SCAN+rVV10 mostly binds too strongly, so the true rate is probably higher, and may lie outside the range. A reaction may come first.", "150 °C": {"r²SCAN+rVV10": -13, "range_over_the_functionals": [-13, -8]}, "300 °C": {"r²SCAN+rVV10": -5, "range_over_the_functionals": [-5, -2]}}, "in_r²SCAN+rVV10": {"geometry": {"about": "A bond here is a distance within 0.4 Å of the sum of two covalent radii, or 0.3 Å with H.", "binding": "Its Hf is bonded to 1 Co and 3 Si of the surface; 2 of its I are each bonded to 1 Co and 1 Si of the surface.", "bonds_to_the_surface": {"adsorbate Hf (which had bonds to 4 I) to surface Co": {"ang": [2.54], "bond_index_ICOBI": [0.54]}, "adsorbate I (which had bonds to 1 Hf) to surface Co": {"ang": [2.69, 2.69], "bond_index_ICOBI": [0.22, 0.22]}, "adsorbate Hf (which had bonds to 4 I) to surface Si": {"ang": [2.97, 2.97, 3.1], "bond_index_ICOBI": [0.33, 0.33, 0.23]}, "adsorbate I (which had bonds to 1 Hf) to surface Si": {"ang": [2.78, 2.79], "bond_index_ICOBI": [0.35, 0.35]}}, "height_of_its_lowest_Hf_over_the_outermost_Si_ang": 2.09, "its_most_changed_bonds_free_and_adsorbed_ang": {"Hf–I": [[2.661, 3.109], [2.661, 3.107], [2.661, 2.726], [2.661, 2.702]]}, "largest_move_in_the_slab_but_for_H_ang": {"Co": 0.18}, "shortest_distance_to_its_periodic_images_ang": 5.05}, "parts_of_the_energy_eV": {"straining_the_slab": 0.48, "straining_the_adsorbate": 2.64, "between_its_periodic_images_without_the_slab": -0.03, "joining_the_two_in_those_shapes": -5.51}, "rVV10's_term_within_the_whole_eV": -0.89, "bader_charges_e": {"net_on_the_adsorbate's_atoms": 0.21, "at_its_closest_bonds_before_and_after": {"surface Co": [-1.02, -1.18], "adsorbate Hf (which had bonds to 4 I)": [2.0, 1.91], "adsorbate I (which had bonds to 1 Hf)": [-0.5, -0.34], "surface Si": [0.41, 0.46]}}, "dipole_of_the_free_adsorbate_debye": 0.01, "work_function_clean_and_covered_eV": [5.33, 4.98], "d_band_centre_of_the_clean_site_from_the_fermi_level_eV": {"Co": -1.28}, "vibrations": {"about": "Harmonic and unscaled. The slab is fixed but for atoms bonded to the adsorbate (unless 6.5 or more times as heavy as their partner), so some modes are partly the slab's. The zero-point change is with all of it fixed. The adsorbed list has only modes with over 12% of their kinetic energy on the adsorbate, so it may lack the Co–Hf, Co–I, Hf–Si and I–Si stretching against the surface, in which mostly the slab's lighter atom moves. Modes against the surface are rough, and those under 100 cm⁻¹ aren't listed.", "free_per_cm": [218, 217, 217, 166], "adsorbed_per_cm": [213, 195, 193, 172, 103], "change_of_zero_point_energy_on_adsorption_eV": 0.01}, "other_relaxed_structures": [{"binding": "Its Hf is bonded to 1 Co and 2 Si of the surface; 2 of its I are each bonded to 1 Co and 1 Si of the surface.", "closest_bonds": ["adsorbate Hf (which had bonds to 4 I) to surface Co, 2.69 Å", "adsorbate Hf (which had bonds to 4 I) to surface Si, 2.74 Å"], "energy_from_the_same_zero_eV": -2.2}, {"binding": "Its Hf is bonded to 1 Co and 1 Si of the surface; 2 of its I are each bonded to 1 Co of the surface.", "closest_bonds": ["adsorbate Hf (which had bonds to 4 I) to surface Co, 2.47 Å", "adsorbate I (which had bonds to 1 Hf) to surface Co, 2.69 Å"], "energy_from_the_same_zero_eV": -2.19}], "structure": {"about": "In Å, from the slab's nearest atom, with z along the outward normal.", "cell_ang": [[11.259, 0.0, 0.0], [-5.629, 9.75, 0.0], [0.0, 0.0, 29.0]], "adsorbate": ["Hf 0.09 0.05 2.54", "I -1.89 -1.09 4.03", "I 2.00 1.16 4.11", "I -1.54 2.70 2.63", "I 1.57 -2.68 2.62"], "nearest_atoms_of_the_slab": ["Co 0.00 0.00 0.00", "Co 1.86 -3.24 0.01", "Co -1.88 3.23 0.01", "Si 1.92 -0.99 0.44", "Si 0.11 2.16 0.44", "Si -1.93 -1.11 0.49", "Si -0.10 -4.39 0.45", "Si -3.85 2.10 0.45", "Si 3.80 -4.30 0.41", "Si 0.00 -2.15 -0.95"]}}, "as_the_other_functionals_relaxed_it": {"rev-vdW-DF2": {"lattice_longer_by_percent": 0.8, "bond_from_its_Hf_to_Co_ang": 2.55}}, "orbital_levels_from_the_vacuum_eV": {"about": "An empty level within 1.2 eV of the vacuum is left out.", "r²SCAN+rVV10": {"free_adsorbate": {"highest_filled": -7.1, "lowest_empty": -3.16}}}, "runs_below": "They are those on the slab with its adsorbate, and any that ran out of memory. The references' had like inputs, and are left out with their warnings. The first steps were stopped after six on purpose, which the DFT code can call a failure.", "run_times": ["relaxations with a learned potential, and not DFT (86 atoms): 25 s on one shared H100.", "search for poses with the learned potential PET-MAD-S 1.6.0 and D3 (86 atoms): 1,018 s on 16 vCPUs (Intel Xeon).", "r²SCAN+rVV10 first steps from several poses in the DFT code, 4 runs (86 atoms): 515 to 2,399 s each on 8 vCPUs (AMD EPYC, Intel Xeon).", "r²SCAN+rVV10 relaxation, 5 runs (86 atoms): 294 to 779 s each on 8 vCPUs (AMD EPYC, Intel Xeon).", "r²SCAN+rVV10 forces at displaced structures, for vibrations, in the DFT code (86 atoms): 15,607 s on 8 vCPUs (Intel Xeon).", "r²SCAN+rVV10 single point, 4 runs (86 atoms): 311 to 1,322 s each on 8 vCPUs (AMD EPYC, Intel Xeon).", "rev-vdW-DF2 relaxation, 2 runs (86 atoms): 264 to 323 s each on 8 vCPUs (Intel Xeon).", "rev-vdW-DF2 single point, 2 runs (86 atoms): 80 to 95 s each on 8 vCPUs (AMD EPYC, Intel Xeon).", "vdW-DF2 relaxation, 2 runs (86 atoms): 649 to 712 s each on 8 vCPUs (AMD EPYC, Intel Xeon).", "vdW-DF2 single point, 2 runs (86 atoms): 74 to 284 s each on 8 vCPUs (AMD EPYC, Intel Xeon)."]}